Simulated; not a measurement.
{"material": "amorphous Nb₀.₈Sr₀.₂O₁.₆N₀.₄ on GaN", "family": "amorphous insulators on GaN and silicon carbide", "design": {"channel": "GaN", "host": "Nb", "guest": "Sr", "share": 0.2, "nitrogen": 0.2}, "what": "one periodic stack of amorphous Nb₀.₈Sr₀.₂O₁.₆N₀.₄ and GaN(0001), with two interfaces", "formula": "Ga120Nb28Sr7H18N136O62", "method": "Quenched from the melt with the learned potential PET-MAD, and partly relaxed in r²SCAN with the channel's inner planes held. The barriers use this stack's line-up, HSE06 edges for the channel, and dielectric-dependent PBE0 edges for the vibrating glass. The channel is two mirrored halves, whose backs are capped with hydrogen and face each other across a gap.", "check_against_measurements": {"summary": "Barriers for holes were compared with 18 photoemission values from three groups, mostly of simple oxides on GaN. A change of insulator within one group's values was 0.63 eV off, against 1.03 eV for predicting no change, but among the metal oxides alone it was hardly better than predicting no change. Barriers for electrons failed the same check (1.6 eV off, no better than no change), and oxynitrides, the interface's own dipole and the other properties are unchecked.", "properties": {"barrier for holes": {"bar": "missed, with an error in a change of 0.63 eV, where 0.5 was allowed and predicting no change gives 1.03", "least_change_taken_as_resolved": "0.65 eV"}}, "failed": {"barrier for electrons": "an error in a change of 1.63 eV, against a bar of 0.50 and 1.60 for predicting no change"}}, "known_limit": "Against 12 measured cases on GaN and SiC, ten of this method's conduction edges were within about 0.8 eV, as often high as low. MgO's was about 3 eV too low, and that of an oxide of Al and Ti 1.5 eV too high. So a change in the barrier for electrons between insulators was no better than predicting none.", "caveats": ["By our own rule, a cell is partly crystallised if its cations' strongest Bragg peak is over half a perfect crystal's. Glassy ones have 0.15 to 0.4 of it, and some lie between.", "The hybrid's gaps of these glasses can miss those of real films by about 2 eV either way. Silica's is 9.9 eV against a measured 8.9 (Afanas'ev and Stesmans, 2000), and MgO's barriers on GaN are 2.3 eV for holes and 0.1 for electrons, against a measured 1.2 and 2.8 (Supardan and colleagues, 2019)."], "quench_ps": 13.8, "partly_crystallised": false, "strongest_bragg_peak_of_the_cations": 0.257, "barriers_ev": {"electrons": 0.947, "holes": -0.026}, "r2scan_gap_at_one_k_point_ev": 1.94, "largest_force_left_ev_angstrom": 0.629, "structure_from_learned_potential": {"lattice_angstrom": [[9.567, 5.524, 0.0], [-9.567, 5.524, 0.0], [0.0, 0.0, 48.27]], "sites_fractional": [["Ga", 0.0003, 0.5026, 0.5746], ["Ga", 0.168, 0.8429, 0.5828], ["Ga", 0.0023, 0.0057, 0.5789], ["Ga", 0.1706, 0.3395, 0.5822], ["Ga", 0.3319, 0.6655, 0.5816], ["Ga", 0.3365, 0.1698, 0.5808], ["Ga", 0.4998, 0.4993, 0.5809], ["Ga", 0.6648, 0.8346, 0.5819], ["Ga", 0.4972, 0.9996, 0.5811], ["Ga", 0.6667, 0.3352, 0.5803], ["Ga", 0.8377, 0.6775, 0.5819], ["Ga", 0.8307, 0.1657, 0.5838], ["N", 0.1672, 0.6724, 0.569], ["N", 0.334, 0.0024, 0.5673], ["N", 0.1711, 0.1746, 0.568], ["N", 0.3337, 0.5019, 0.5678], ["N", 0.4973, 0.8326, 0.5678], ["N", 0.5022, 0.3354, 0.5667], ["N", 0.6668, 0.6684, 0.5689], ["N", 0.831, 0.0008, 0.5682], ["N", 0.6669, 0.1674, 0.569], ["N", 0.8344, 0.5062, 0.5685], ["N", 0.0028, 0.8387, 0.5668], ["N", 0.9999, 0.3343, 0.5685], ["Ga", 0.169, 0.6698, 0.5272], ["Ga", 0.3335, 0.0004, 0.5274], ["Ga", 0.1681, 0.1681, 0.5274], ["Ga", 0.3334, 0.5, 0.5275], ["Ga", 0.5, 0.8334, 0.5276], ["Ga", 0.4997, 0.3333, 0.527], ["Ga", 0.6666, 0.6671, 0.5279], ["Ga", 0.8323, 0.9997, 0.5277], ["Ga", 0.6667, 0.1661, 0.528], ["Ga", 0.8318, 0.5011, 0.5269], ["Ga", 0.0008, 0.8339, 0.5271], ["Ga", 0.9999, 0.3312, 0.5272], ["N", 0.0, 0.5, 0.5142], ["N", 0.1667, 0.8333, 0.5142], ["N", 0.0, 0.0, 0.5142], ["N", 0.1667, 0.3333, 0.5142], ["N", 0.3333, 0.6667, 0.5142], ["N", 0.3333, 0.1667, 0.5142], ["N", 0.5, 0.5, 0.5142], ["N", 0.6667, 0.8333, 0.5142], ["N", 0.5, 0.0, 0.5142], ["N", 0.6667, 0.3333, 0.5142], ["N", 0.8333, 0.6667, 0.5142], ["N", 0.8333, 0.1667, 0.5142], ["Ga", 0.0, 0.5, 0.4737], ["Ga", 0.1667, 0.8333, 0.4737], ["Ga", 0.0, 0.0, 0.4737], ["Ga", 0.1667, 0.3333, 0.4737], ["Ga", 0.3333, 0.6667, 0.4737], ["Ga", 0.3333, 0.1667, 0.4737], ["Ga", 0.5, 0.5, 0.4737], ["Ga", 0.6667, 0.8333, 0.4737], ["Ga", 0.5, 0.0, 0.4737], ["Ga", 0.6667, 0.3333, 0.4737], ["Ga", 0.8333, 0.6667, 0.4737], ["Ga", 0.8333, 0.1667, 0.4737], ["N", 0.1667, 0.6667, 0.4604], ["N", 0.3333, 1.0, 0.4604], ["N", 0.1667, 0.1667, 0.4604], ["N", 0.3333, 0.5, 0.4604], ["N", 0.5, 0.8333, 0.4604], ["N", 0.5, 0.3333, 0.4604], ["N", 0.6667, 0.6667, 0.4604], ["N", 0.8333, 1.0, 0.4604], ["N", 0.6667, 0.1667, 0.4604], ["N", 0.8333, 0.5, 0.4604], ["N", 0.0, 0.8333, 0.4604], ["N", 1.0, 0.3333, 0.4604], ["Ga", 0.1667, 0.6667, 0.4198], ["Ga", 0.3333, 1.0, 0.4198], ["Ga", 0.1667, 0.1667, 0.4198], ["Ga", 0.3333, 0.5, 0.4198], ["Ga", 0.5, 0.8333, 0.4198], ["Ga", 0.5, 0.3333, 0.4198], ["Ga", 0.6667, 0.6667, 0.4198], ["Ga", 0.8333, 1.0, 0.4198], ["Ga", 0.6667, 0.1667, 0.4198], ["Ga", 0.8333, 0.5, 0.4198], ["Ga", 0.0, 0.8333, 0.4198], ["Ga", 1.0, 0.3333, 0.4198], ["N", 0.0, 0.5, 0.4066], ["N", 0.1667, 0.8333, 0.4066], ["N", 0.0, 0.0, 0.4066], ["N", 0.1667, 0.3333, 0.4066], ["N", 0.3333, 0.6667, 0.4066], ["N", 0.3333, 0.1667, 0.4066], ["N", 0.5, 0.5, 0.4066], ["N", 0.6667, 0.8333, 0.4066], ["N", 0.5, 0.0, 0.4066], ["N", 0.6667, 0.3333, 0.4066], ["N", 0.8333, 0.6667, 0.4066], ["N", 0.8333, 0.1667, 0.4066], ["Ga", 0.0, 0.5, 0.366], ["Ga", 0.1667, 0.8333, 0.366], ["Ga", 0.0, 0.0, 0.366], ["Ga", 0.1667, 0.3333, 0.366], ["Ga", 0.3333, 0.6667, 0.366], ["Ga", 0.3333, 0.1667, 0.366], ["Ga", 0.5, 0.5, 0.366], ["Ga", 0.6667, 0.8333, 0.366], ["Ga", 0.5, 0.0, 0.366], ["Ga", 0.6667, 0.3333, 0.366], ["Ga", 0.8333, 0.6667, 0.366], ["Ga", 0.8333, 0.1667, 0.366], ["N", 0.1667, 0.6667, 0.3528], ["N", 0.3333, 1.0, 0.3528], ["N", 0.1667, 0.1667, 0.3528], ["N", 0.3333, 0.5, 0.3528], ["N", 0.5, 0.8333, 0.3528], ["N", 0.5, 0.3333, 0.3528], ["N", 0.6667, 0.6667, 0.3528], ["N", 0.8333, 1.0, 0.3528], ["N", 0.6667, 0.1667, 0.3528], ["N", 0.8333, 0.5, 0.3528], ["N", 0.0, 0.8333, 0.3528], ["N", 1.0, 0.3333, 0.3528], ["H", 0.3333, 1.0, 0.3316], ["H", 0.1667, 0.1667, 0.3316], ["H", 0.3333, 0.5, 0.3316], ["H", 0.5, 0.8333, 0.3316], ["H", 0.6667, 0.6667, 0.3316], ["H", 0.6667, 0.1667, 0.3316], ["H", 0.8333, 0.5, 0.3316], ["H", 0.0, 0.8333, 0.3316], ["H", 1.0, 0.3333, 0.3316], ["Ga", 0.0081, 0.5014, 0.9991], ["Ga", 0.1662, 0.8396, 0.9948], ["Ga", 0.9999, 0.0044, 0.0021], ["Ga", 0.1738, 0.3371, 0.0012], ["Ga", 0.3356, 0.6709, 0.0001], ["Ga", 0.3418, 0.169, 0.999], ["Ga", 0.5022, 0.498, 0.0011], ["Ga", 0.6702, 0.8387, 0.0014], ["Ga", 0.5079, 0.0021, 0.9959], ["Ga", 0.6717, 0.338, 0.9981], ["Ga", 0.8362, 0.6697, 0.0082], ["Ga", 0.8376, 0.1708, 0.0013], ["N", 0.1683, 0.674, 0.0112], ["N", 0.3361, 0.999, 0.0109], ["N", 0.1738, 0.1685, 0.0129], ["N", 0.3385, 0.5046, 0.014], ["N", 0.5025, 0.8363, 0.0135], ["N", 0.5055, 0.3345, 0.0138], ["N", 0.6684, 0.6685, 0.0143], ["N", 0.8335, 0.0031, 0.0147], ["N", 0.6703, 0.1726, 0.0122], ["N", 0.84, 0.5028, 0.0127], ["N", 0.0036, 0.8371, 0.0137], ["N", 0.0056, 0.3371, 0.0143], ["Ga", 0.167, 0.6685, 0.0526], ["Ga", 0.3342, 0.9993, 0.0521], ["Ga", 0.1689, 0.1677, 0.0537], ["Ga", 0.3338, 0.501, 0.054], ["Ga", 0.4998, 0.8345, 0.0535], ["Ga", 0.5006, 0.3328, 0.0538], ["Ga", 0.6649, 0.6669, 0.055], ["Ga", 0.8329, 0.0005, 0.0546], ["Ga", 0.666, 0.1666, 0.0529], ["Ga", 0.8338, 0.4974, 0.0542], ["Ga", 0.0035, 0.8358, 0.0546], ["Ga", 0.0007, 0.3338, 0.0541], ["N", 0.0, 0.5, 0.0671], ["N", 0.1667, 0.8333, 0.0671], ["N", 0.0, 0.0, 0.0671], ["N", 0.1667, 0.3333, 0.0671], ["N", 0.3333, 0.6667, 0.0671], ["N", 0.3333, 0.1667, 0.0671], ["N", 0.5, 0.5, 0.0671], ["N", 0.6667, 0.8333, 0.0671], ["N", 0.5, 0.0, 0.0671], ["N", 0.6667, 0.3333, 0.0671], ["N", 0.8333, 0.6667, 0.0671], ["N", 0.8333, 0.1667, 0.0671], ["Ga", 0.0, 0.5, 0.1076], ["Ga", 0.1667, 0.8333, 0.1076], ["Ga", 0.0, 0.0, 0.1076], ["Ga", 0.1667, 0.3333, 0.1076], ["Ga", 0.3333, 0.6667, 0.1076], ["Ga", 0.3333, 0.1667, 0.1076], ["Ga", 0.5, 0.5, 0.1076], ["Ga", 0.6667, 0.8333, 0.1076], ["Ga", 0.5, 0.0, 0.1076], ["Ga", 0.6667, 0.3333, 0.1076], ["Ga", 0.8333, 0.6667, 0.1076], ["Ga", 0.8333, 0.1667, 0.1076], ["N", 0.1667, 0.6667, 0.1209], ["N", 0.3333, 1.0, 0.1209], ["N", 0.1667, 0.1667, 0.1209], ["N", 0.3333, 0.5, 0.1209], ["N", 0.5, 0.8333, 0.1209], ["N", 0.5, 0.3333, 0.1209], ["N", 0.6667, 0.6667, 0.1209], ["N", 0.8333, 1.0, 0.1209], ["N", 0.6667, 0.1667, 0.1209], ["N", 0.8333, 0.5, 0.1209], ["N", 0.0, 0.8333, 0.1209], ["N", 1.0, 0.3333, 0.1209], ["Ga", 0.1667, 0.6667, 0.1614], ["Ga", 0.3333, 1.0, 0.1614], ["Ga", 0.1667, 0.1667, 0.1614], ["Ga", 0.3333, 0.5, 0.1614], ["Ga", 0.5, 0.8333, 0.1614], ["Ga", 0.5, 0.3333, 0.1614], ["Ga", 0.6667, 0.6667, 0.1614], ["Ga", 0.8333, 1.0, 0.1614], ["Ga", 0.6667, 0.1667, 0.1614], ["Ga", 0.8333, 0.5, 0.1614], ["Ga", 0.0, 0.8333, 0.1614], ["Ga", 1.0, 0.3333, 0.1614], ["N", 0.0, 0.5, 0.1747], ["N", 0.1667, 0.8333, 0.1747], ["N", 0.0, 0.0, 0.1747], ["N", 0.1667, 0.3333, 0.1747], ["N", 0.3333, 0.6667, 0.1747], ["N", 0.3333, 0.1667, 0.1747], ["N", 0.5, 0.5, 0.1747], ["N", 0.6667, 0.8333, 0.1747], ["N", 0.5, 0.0, 0.1747], ["N", 0.6667, 0.3333, 0.1747], ["N", 0.8333, 0.6667, 0.1747], ["N", 0.8333, 0.1667, 0.1747], ["Ga", 0.0, 0.5, 0.2152], ["Ga", 0.1667, 0.8333, 0.2152], ["Ga", 0.0, 0.0, 0.2152], ["Ga", 0.1667, 0.3333, 0.2152], ["Ga", 0.3333, 0.6667, 0.2152], ["Ga", 0.3333, 0.1667, 0.2152], ["Ga", 0.5, 0.5, 0.2152], ["Ga", 0.6667, 0.8333, 0.2152], ["Ga", 0.5, 0.0, 0.2152], ["Ga", 0.6667, 0.3333, 0.2152], ["Ga", 0.8333, 0.6667, 0.2152], ["Ga", 0.8333, 0.1667, 0.2152], ["N", 0.1667, 0.6667, 0.2285], ["N", 0.3333, 1.0, 0.2285], ["N", 0.1667, 0.1667, 0.2285], ["N", 0.3333, 0.5, 0.2285], ["N", 0.5, 0.8333, 0.2285], ["N", 0.5, 0.3333, 0.2285], ["N", 0.6667, 0.6667, 0.2285], ["N", 0.8333, 1.0, 0.2285], ["N", 0.6667, 0.1667, 0.2285], ["N", 0.8333, 0.5, 0.2285], ["N", 0.0, 0.8333, 0.2285], ["N", 1.0, 0.3333, 0.2285], ["H", 0.3333, 1.0, 0.2496], ["H", 0.1667, 0.1667, 0.2496], ["H", 0.3333, 0.5, 0.2496], ["H", 0.5, 0.8333, 0.2496], ["H", 0.6667, 0.6667, 0.2496], ["H", 0.6667, 0.1667, 0.2496], ["H", 0.8333, 0.5, 0.2496], ["H", 0.0, 0.8333, 0.2496], ["H", 1.0, 0.3333, 0.2496], ["O", 0.3941, 0.3672, 0.9114], ["O", 0.5891, 0.2877, 0.7971], ["Nb", 0.6226, 0.1346, 0.8082], ["Nb", 0.2642, 0.5018, 0.6534], ["O", 0.0055, 0.5791, 0.7794], ["Nb", 0.6194, 0.3077, 0.8774], ["O", 0.3504, 0.6697, 0.9618], ["N", 0.4855, 0.8338, 0.7294], ["N", 0.1862, 0.6044, 0.7338], ["O", 0.7171, 0.6571, 0.8669], ["N", 0.0596, 0.0188, 0.7264], ["Nb", 0.3147, 0.7481, 0.7021], ["O", 0.6855, 0.3848, 0.9603], ["O", 0.6729, 0.3593, 0.6184], ["O", 0.53, 0.3944, 0.8563], ["O", 0.8665, 0.1835, 0.9636], ["N", 0.8533, 0.1701, 0.6221], ["N", 0.4441, 0.6799, 0.6707], ["O", 0.1289, 0.1835, 0.8657], ["Nb", 0.9954, 0.1256, 0.7009], ["O", 0.4802, 0.1919, 0.663], ["N", 0.535, 0.6791, 0.9105], ["O", 0.1723, 0.3478, 0.9634], ["O", 0.4407, 0.9954, 0.802], ["O", 0.986, 0.8911, 0.8468], ["Nb", 0.9991, 0.1811, 0.6403], ["O", 0.879, 0.3067, 0.9135], ["Nb", 0.5413, 0.5771, 0.6865], ["Nb", 0.5174, 0.5479, 0.8833], ["Sr", 0.7262, 0.0189, 0.9267], ["O", 0.5282, 0.9394, 0.8935], ["O", 0.4272, 0.7189, 0.7872], ["O", 0.0514, 0.6077, 0.8917], ["Nb", 0.4586, 0.8764, 0.7701], ["Sr", 0.9471, 0.1375, 0.8317], ["O", 0.633, 0.4929, 0.6683], ["O", 0.8324, 0.2693, 0.7999], ["O", 0.632, 0.8319, 0.6199], ["Nb", 0.6843, 0.8779, 0.724], ["Nb", 0.0645, 0.9652, 0.9363], ["O", 0.557, 0.181, 0.8468], ["O", 0.5389, 0.2071, 0.9098], ["O", 0.0515, 0.3972, 0.8492], ["Nb", 0.9661, 0.9326, 0.7619], ["O", 0.0217, 0.0342, 0.617], ["Nb", 0.0169, 0.3249, 0.9432], ["Nb", 0.0803, 0.4284, 0.7109], ["O", 0.6649, 0.8179, 0.9631], ["N", 0.1948, 0.9899, 0.6698], ["Nb", 0.5191, 0.3496, 0.9397], ["O", 0.9459, 0.7612, 0.6736], ["Nb", 0.5317, 0.8777, 0.8587], ["Sr", 0.2947, 0.5587, 0.8303], ["Sr", 0.3467, 0.4931, 0.7597], ["O", 0.8721, 0.733, 0.6184], ["Nb", 0.4735, 0.8053, 0.6388], ["Nb", 0.3405, 0.017, 0.6458], ["Nb", 0.5048, 0.6608, 0.9481], ["O", 0.6911, 0.7686, 0.6952], ["Nb", 0.9985, 0.4303, 0.8831], ["N", 0.1318, 0.8641, 0.9564], ["Nb", 0.9681, 0.3959, 0.7756], ["O", 0.3874, 0.195, 0.9607], ["O", 0.9259, 0.8231, 0.9119], ["O", 0.4219, 0.4407, 0.8033], ["O", 0.3709, 0.176, 0.6184], ["N", 0.5119, 0.4991, 0.9616], ["O", 0.5194, 0.7031, 0.8557], ["O", 0.2149, 0.0879, 0.9126], ["N", 0.1813, 0.571, 0.6799], ["O", 0.2977, 0.1566, 0.8197], ["O", 0.8059, 0.3866, 0.87], ["Nb", 0.5345, 0.3533, 0.6401], ["O", 0.05, 0.843, 0.7795], ["O", 0.4954, 0.5246, 0.7213], ["O", 0.127, 0.4049, 0.787], ["O", 0.9862, 0.0651, 0.7853], ["O", 0.9651, 0.7332, 0.731], ["O", 0.4685, 0.9676, 0.6193], ["O", 0.3557, 0.8179, 0.8456], ["O", 0.67, 0.0284, 0.8338], ["O", 0.385, 0.8845, 0.6679], ["O", 0.6481, 0.4712, 0.9059], ["O", 0.5356, 0.0013, 0.9595], ["O", 0.1634, 0.3507, 0.6217], ["O", 0.7652, 0.8345, 0.7544], ["Nb", 0.1082, 0.7246, 0.75], ["Nb", 0.0119, 0.8763, 0.6401], ["N", 0.8103, 0.0586, 0.7138], ["O", 0.788, 0.9529, 0.875], ["O", 0.1547, 0.3282, 0.7255], ["O", 0.361, 0.4178, 0.6691], ["N", 0.1714, 0.8829, 0.621], ["Nb", 0.194, 0.2582, 0.8983], ["Nb", 0.4602, 0.3145, 0.8193], ["Nb", 0.8586, 0.8343, 0.8744], ["O", 0.0063, 0.4796, 0.9607], ["O", 0.6429, 0.0325, 0.7749], ["O", 0.9229, 0.3627, 0.7368], ["O", 0.4811, 0.4634, 0.6181], ["N", 0.215, 0.8375, 0.7124], ["N", 0.3243, 0.6487, 0.6214], ["Nb", 0.0731, 0.884, 0.7002], ["O", 0.9734, 0.9983, 0.9651], ["O", 0.0267, 0.1554, 0.9213], ["O", 0.1384, 0.4067, 0.9073], ["Sr", 0.8902, 0.5795, 0.9297], ["Sr", 0.1988, 0.9111, 0.8226], ["Sr", 0.3704, 0.9708, 0.9265], ["N", 0.9714, 0.022, 0.6689], ["N", 0.0406, 0.2955, 0.6761], ["O", 0.3341, 0.4525, 0.8704], ["O", 0.2784, 0.8602, 0.7659]]}, "structure_after_r2scan": {"lattice_angstrom": [[9.567, 5.524, 0.0], [-9.567, 5.524, 0.0], [0.0, 0.0, 48.27]], "sites_fractional": [["Ga", 0.0002, 0.502, 0.5752], ["Ga", 0.1664, 0.8414, 0.5831], ["Ga", 0.0001, 0.0037, 0.5802], ["Ga", 0.168, 0.3364, 0.5829], ["Ga", 0.3344, 0.6667, 0.5814], ["Ga", 0.335, 0.1679, 0.5819], ["Ga", 0.4964, 0.497, 0.582], ["Ga", 0.6654, 0.836, 0.5812], ["Ga", 0.4959, 0.9975, 0.5825], ["Ga", 0.6642, 0.3345, 0.5808], ["Ga", 0.8355, 0.6748, 0.5825], ["Ga", 0.8296, 0.1643, 0.5828], ["N", 0.1673, 0.6716, 0.569], ["N", 0.3335, 0.0016, 0.5678], ["N", 0.169, 0.1717, 0.5687], ["N", 0.3309, 0.4994, 0.5679], ["N", 0.4978, 0.8339, 0.5674], ["N", 0.4993, 0.334, 0.5671], ["N", 0.6645, 0.6664, 0.5692], ["N", 0.8321, 0.0009, 0.5677], ["N", 0.6645, 0.1665, 0.5691], ["N", 0.8334, 0.5045, 0.5687], ["N", 0.0008, 0.8376, 0.5673], ["N", 0.9999, 0.3341, 0.5684], ["Ga", 0.1689, 0.6698, 0.5275], ["Ga", 0.3337, 0.0005, 0.5279], ["Ga", 0.1678, 0.1677, 0.528], ["Ga", 0.3331, 0.4995, 0.5278], ["Ga", 0.5001, 0.834, 0.5276], ["Ga", 0.4992, 0.3332, 0.5275], ["Ga", 0.6661, 0.6666, 0.5283], ["Ga", 0.8329, 0.9996, 0.5276], ["Ga", 0.6658, 0.1658, 0.5283], ["Ga", 0.8317, 0.501, 0.5272], ["Ga", 0.0005, 0.8341, 0.5276], ["Ga", 0.0002, 0.3314, 0.5274], ["N", 0.0, 0.5, 0.5142], ["N", 0.1667, 0.8333, 0.5142], ["N", 0.0, 0.0, 0.5142], ["N", 0.1667, 0.3333, 0.5142], ["N", 0.3333, 0.6667, 0.5142], ["N", 0.3333, 0.1667, 0.5142], ["N", 0.5, 0.5, 0.5142], ["N", 0.6667, 0.8333, 0.5142], ["N", 0.5, 0.0, 0.5142], ["N", 0.6667, 0.3333, 0.5142], ["N", 0.8333, 0.6667, 0.5142], ["N", 0.8333, 0.1667, 0.5142], ["Ga", 0.0, 0.5, 0.4737], ["Ga", 0.1667, 0.8333, 0.4737], ["Ga", 0.0, 0.0, 0.4737], ["Ga", 0.1667, 0.3333, 0.4737], ["Ga", 0.3333, 0.6667, 0.4737], ["Ga", 0.3333, 0.1667, 0.4737], ["Ga", 0.5, 0.5, 0.4737], ["Ga", 0.6667, 0.8333, 0.4737], ["Ga", 0.5, 0.0, 0.4737], ["Ga", 0.6667, 0.3333, 0.4737], ["Ga", 0.8333, 0.6667, 0.4737], ["Ga", 0.8333, 0.1667, 0.4737], ["N", 0.1667, 0.6667, 0.4604], ["N", 0.3333, 1.0, 0.4604], ["N", 0.1667, 0.1667, 0.4604], ["N", 0.3333, 0.5, 0.4604], ["N", 0.5, 0.8333, 0.4604], ["N", 0.5, 0.3333, 0.4604], ["N", 0.6667, 0.6667, 0.4604], ["N", 0.8333, 1.0, 0.4604], ["N", 0.6667, 0.1667, 0.4604], ["N", 0.8333, 0.5, 0.4604], ["N", 0.0, 0.8333, 0.4604], ["N", 1.0, 0.3333, 0.4604], ["Ga", 0.1667, 0.6667, 0.4198], ["Ga", 0.3333, 1.0, 0.4198], ["Ga", 0.1667, 0.1667, 0.4198], ["Ga", 0.3333, 0.5, 0.4198], ["Ga", 0.5, 0.8333, 0.4198], ["Ga", 0.5, 0.3333, 0.4198], ["Ga", 0.6667, 0.6667, 0.4198], ["Ga", 0.8333, 1.0, 0.4198], ["Ga", 0.6667, 0.1667, 0.4198], ["Ga", 0.8333, 0.5, 0.4198], ["Ga", 0.0, 0.8333, 0.4198], ["Ga", 1.0, 0.3333, 0.4198], ["N", 0.0, 0.5, 0.4066], ["N", 0.1667, 0.8333, 0.4066], ["N", 0.0, 0.0, 0.4066], ["N", 0.1667, 0.3333, 0.4066], ["N", 0.3333, 0.6667, 0.4066], ["N", 0.3333, 0.1667, 0.4066], ["N", 0.5, 0.5, 0.4066], ["N", 0.6667, 0.8333, 0.4066], ["N", 0.5, 0.0, 0.4066], ["N", 0.6667, 0.3333, 0.4066], ["N", 0.8333, 0.6667, 0.4066], ["N", 0.8333, 0.1667, 0.4066], ["Ga", 0.0, 0.5, 0.366], ["Ga", 0.1667, 0.8333, 0.366], ["Ga", 0.0, 0.0, 0.366], ["Ga", 0.1667, 0.3333, 0.366], ["Ga", 0.3333, 0.6667, 0.366], ["Ga", 0.3333, 0.1667, 0.366], ["Ga", 0.5, 0.5, 0.366], ["Ga", 0.6667, 0.8333, 0.366], ["Ga", 0.5, 0.0, 0.366], ["Ga", 0.6667, 0.3333, 0.366], ["Ga", 0.8333, 0.6667, 0.366], ["Ga", 0.8333, 0.1667, 0.366], ["N", 0.1667, 0.6667, 0.3528], ["N", 0.3333, 1.0, 0.3528], ["N", 0.1667, 0.1667, 0.3528], ["N", 0.3333, 0.5, 0.3528], ["N", 0.5, 0.8333, 0.3528], ["N", 0.5, 0.3333, 0.3528], ["N", 0.6667, 0.6667, 0.3528], ["N", 0.8333, 1.0, 0.3528], ["N", 0.6667, 0.1667, 0.3528], ["N", 0.8333, 0.5, 0.3528], ["N", 0.0, 0.8333, 0.3528], ["N", 1.0, 0.3333, 0.3528], ["H", 0.3333, 1.0, 0.3316], ["H", 0.1667, 0.1667, 0.3316], ["H", 0.3333, 0.5, 0.3316], ["H", 0.5, 0.8333, 0.3316], ["H", 0.6667, 0.6667, 0.3316], ["H", 0.6667, 0.1667, 0.3316], ["H", 0.8333, 0.5, 0.3316], ["H", 0.0, 0.8333, 0.3316], ["H", 1.0, 0.3333, 0.3316], ["Ga", 0.0052, 0.4978, 0.9985], ["Ga", 0.1619, 0.835, 0.9952], ["Ga", 0.9984, 0.0022, 0.0021], ["Ga", 0.1703, 0.3345, 0.001], ["Ga", 0.3338, 0.6687, 0.9994], ["Ga", 0.338, 0.1655, 0.9989], ["Ga", 0.4989, 0.495, 0.0015], ["Ga", 0.6682, 0.8366, 0.9999], ["Ga", 0.5027, 0.9986, 0.9958], ["Ga", 0.6681, 0.3346, 0.9983], ["Ga", 0.835, 0.6684, 0.0074], ["Ga", 0.8348, 0.1679, 0.0005], ["N", 0.1663, 0.6701, 0.0112], ["N", 0.3325, 0.9958, 0.0111], ["N", 0.1715, 0.1669, 0.013], ["N", 0.3352, 0.5022, 0.0139], ["N", 0.5011, 0.8337, 0.013], ["N", 0.5024, 0.3314, 0.0139], ["N", 0.6667, 0.667, 0.0138], ["N", 0.8308, 0.0003, 0.0142], ["N", 0.6671, 0.1689, 0.012], ["N", 0.8375, 0.5005, 0.0123], ["N", 0.0019, 0.8355, 0.0141], ["N", 0.0023, 0.3337, 0.0141], ["Ga", 0.1669, 0.6679, 0.0525], ["Ga", 0.3336, 0.9989, 0.0521], ["Ga", 0.1686, 0.1676, 0.0536], ["Ga", 0.3332, 0.5008, 0.0538], ["Ga", 0.4998, 0.834, 0.0531], ["Ga", 0.5001, 0.3323, 0.0538], ["Ga", 0.6649, 0.6671, 0.0545], ["Ga", 0.8322, 0.0001, 0.0542], ["Ga", 0.6657, 0.1661, 0.0527], ["Ga", 0.8338, 0.4975, 0.054], ["Ga", 0.003, 0.8354, 0.0545], ["Ga", 0.0003, 0.3333, 0.0539], ["N", 0.0, 0.5, 0.0671], ["N", 0.1667, 0.8333, 0.0671], ["N", 0.0, 0.0, 0.0671], ["N", 0.1667, 0.3333, 0.0671], ["N", 0.3333, 0.6667, 0.0671], ["N", 0.3333, 0.1667, 0.0671], ["N", 0.5, 0.5, 0.0671], ["N", 0.6667, 0.8333, 0.0671], ["N", 0.5, 0.0, 0.0671], ["N", 0.6667, 0.3333, 0.0671], ["N", 0.8333, 0.6667, 0.0671], ["N", 0.8333, 0.1667, 0.0671], ["Ga", 0.0, 0.5, 0.1076], ["Ga", 0.1667, 0.8333, 0.1076], ["Ga", 0.0, 0.0, 0.1076], ["Ga", 0.1667, 0.3333, 0.1076], ["Ga", 0.3333, 0.6667, 0.1076], ["Ga", 0.3333, 0.1667, 0.1076], ["Ga", 0.5, 0.5, 0.1076], ["Ga", 0.6667, 0.8333, 0.1076], ["Ga", 0.5, 0.0, 0.1076], ["Ga", 0.6667, 0.3333, 0.1076], ["Ga", 0.8333, 0.6667, 0.1076], ["Ga", 0.8333, 0.1667, 0.1076], ["N", 0.1667, 0.6667, 0.1209], ["N", 0.3333, 1.0, 0.1209], ["N", 0.1667, 0.1667, 0.1209], ["N", 0.3333, 0.5, 0.1209], ["N", 0.5, 0.8333, 0.1209], ["N", 0.5, 0.3333, 0.1209], ["N", 0.6667, 0.6667, 0.1209], ["N", 0.8333, 1.0, 0.1209], ["N", 0.6667, 0.1667, 0.1209], ["N", 0.8333, 0.5, 0.1209], ["N", 0.0, 0.8333, 0.1209], ["N", 1.0, 0.3333, 0.1209], ["Ga", 0.1667, 0.6667, 0.1614], ["Ga", 0.3333, 1.0, 0.1614], ["Ga", 0.1667, 0.1667, 0.1614], ["Ga", 0.3333, 0.5, 0.1614], ["Ga", 0.5, 0.8333, 0.1614], ["Ga", 0.5, 0.3333, 0.1614], ["Ga", 0.6667, 0.6667, 0.1614], ["Ga", 0.8333, 1.0, 0.1614], ["Ga", 0.6667, 0.1667, 0.1614], ["Ga", 0.8333, 0.5, 0.1614], ["Ga", 0.0, 0.8333, 0.1614], ["Ga", 1.0, 0.3333, 0.1614], ["N", 0.0, 0.5, 0.1747], ["N", 0.1667, 0.8333, 0.1747], ["N", 0.0, 0.0, 0.1747], ["N", 0.1667, 0.3333, 0.1747], ["N", 0.3333, 0.6667, 0.1747], ["N", 0.3333, 0.1667, 0.1747], ["N", 0.5, 0.5, 0.1747], ["N", 0.6667, 0.8333, 0.1747], ["N", 0.5, 0.0, 0.1747], ["N", 0.6667, 0.3333, 0.1747], ["N", 0.8333, 0.6667, 0.1747], ["N", 0.8333, 0.1667, 0.1747], ["Ga", 0.0, 0.5, 0.2152], ["Ga", 0.1667, 0.8333, 0.2152], ["Ga", 0.0, 0.0, 0.2152], ["Ga", 0.1667, 0.3333, 0.2152], ["Ga", 0.3333, 0.6667, 0.2152], ["Ga", 0.3333, 0.1667, 0.2152], ["Ga", 0.5, 0.5, 0.2152], ["Ga", 0.6667, 0.8333, 0.2152], ["Ga", 0.5, 0.0, 0.2152], ["Ga", 0.6667, 0.3333, 0.2152], ["Ga", 0.8333, 0.6667, 0.2152], ["Ga", 0.8333, 0.1667, 0.2152], ["N", 0.1667, 0.6667, 0.2285], ["N", 0.3333, 1.0, 0.2285], ["N", 0.1667, 0.1667, 0.2285], ["N", 0.3333, 0.5, 0.2285], ["N", 0.5, 0.8333, 0.2285], ["N", 0.5, 0.3333, 0.2285], ["N", 0.6667, 0.6667, 0.2285], ["N", 0.8333, 1.0, 0.2285], ["N", 0.6667, 0.1667, 0.2285], ["N", 0.8333, 0.5, 0.2285], ["N", 0.0, 0.8333, 0.2285], ["N", 1.0, 0.3333, 0.2285], ["H", 0.3333, 1.0, 0.2496], ["H", 0.1667, 0.1667, 0.2496], ["H", 0.3333, 0.5, 0.2496], ["H", 0.5, 0.8333, 0.2496], ["H", 0.6667, 0.6667, 0.2496], ["H", 0.6667, 0.1667, 0.2496], ["H", 0.8333, 0.5, 0.2496], ["H", 0.0, 0.8333, 0.2496], ["H", 1.0, 0.3333, 0.2496], ["O", 0.371, 0.3295, 0.9118], ["O", 0.5426, 0.2126, 0.7936], ["Nb", 0.5878, 0.0691, 0.8025], ["Nb", 0.3169, 0.5032, 0.6487], ["O", 0.9186, 0.5014, 0.7682], ["Nb", 0.6026, 0.2625, 0.8747], ["O", 0.3452, 0.6619, 0.961], ["N", 0.4175, 0.7732, 0.7297], ["N", 0.0988, 0.5707, 0.7224], ["O", 0.6948, 0.6088, 0.8672], ["N", 0.029, 0.0136, 0.7279], ["Nb", 0.2722, 0.7329, 0.7031], ["O", 0.6731, 0.3711, 0.9605], ["O", 0.656, 0.3575, 0.6181], ["O", 0.4964, 0.3394, 0.8564], ["O", 0.8572, 0.1748, 0.9628], ["N", 0.8518, 0.1677, 0.6209], ["N", 0.4871, 0.665, 0.6647], ["O", 0.092, 0.1384, 0.8659], ["Nb", 0.9379, 0.0949, 0.7025], ["O", 0.4786, 0.1786, 0.6628], ["N", 0.5192, 0.6333, 0.9097], ["O", 0.1641, 0.3378, 0.9633], ["O", 0.3978, 0.9301, 0.7983], ["O", 0.9574, 0.8417, 0.8482], ["Nb", 0.9873, 0.1738, 0.641], ["O", 0.8698, 0.3121, 0.9146], ["Nb", 0.5487, 0.5482, 0.6908], ["Nb", 0.4923, 0.5009, 0.8822], ["Sr", 0.7014, 0.0347, 0.9249], ["O", 0.4938, 0.8786, 0.8932], ["O", 0.3987, 0.6454, 0.7846], ["O", 0.0349, 0.5894, 0.887], ["Nb", 0.3839, 0.7882, 0.7708], ["Sr", 0.9092, 0.0891, 0.8323], ["O", 0.6456, 0.4821, 0.669], ["O", 0.7913, 0.1952, 0.7944], ["O", 0.6433, 0.8501, 0.6185], ["Nb", 0.6384, 0.8552, 0.734], ["Nb", 0.044, 0.9353, 0.9363], ["O", 0.5436, 0.1419, 0.8435], ["O", 0.5409, 0.153, 0.9058], ["O", 0.0287, 0.3589, 0.848], ["Nb", 0.9445, 0.9136, 0.7629], ["O", 0.0099, 0.0233, 0.6187], ["Nb", 0.0116, 0.3144, 0.9421], ["Nb", 0.0794, 0.4038, 0.7017], ["O", 0.6592, 0.8136, 0.9613], ["N", 0.1873, 0.9808, 0.6706], ["Nb", 0.5057, 0.3438, 0.9406], ["O", 0.9411, 0.7555, 0.6749], ["Nb", 0.5027, 0.8207, 0.8582], ["Sr", 0.2674, 0.4994, 0.8273], ["Sr", 0.3194, 0.4119, 0.7584], ["O", 0.8674, 0.7237, 0.6192], ["Nb", 0.4866, 0.805, 0.64], ["Nb", 0.3295, 0.0033, 0.6462], ["Nb", 0.4999, 0.6536, 0.947], ["O", 0.6449, 0.7207, 0.7101], ["Nb", 0.9832, 0.4099, 0.881], ["N", 0.1184, 0.8429, 0.9567], ["Nb", 0.9297, 0.3358, 0.7704], ["O", 0.3767, 0.1838, 0.9607], ["O", 0.9017, 0.7896, 0.9127], ["O", 0.3758, 0.3589, 0.8038], ["O", 0.3583, 0.1678, 0.6197], ["N", 0.5025, 0.4914, 0.962], ["O", 0.4928, 0.6459, 0.8544], ["O", 0.1891, 0.0577, 0.9125], ["N", 0.2104, 0.541, 0.6761], ["O", 0.2683, 0.0829, 0.824], ["O", 0.7901, 0.3502, 0.8672], ["Nb", 0.5209, 0.3418, 0.6426], ["O", 0.0217, 0.8122, 0.7788], ["O", 0.4773, 0.448, 0.7214], ["O", 0.101, 0.3834, 0.7831], ["O", 0.9807, 0.0495, 0.7874], ["O", 0.9231, 0.7288, 0.7303], ["O", 0.4669, 0.9649, 0.6205], ["O", 0.3291, 0.7595, 0.844], ["O", 0.6247, 0.9656, 0.8308], ["O", 0.3598, 0.8514, 0.6687], ["O", 0.6231, 0.4229, 0.9057], ["O", 0.517, 0.991, 0.9591], ["O", 0.1575, 0.3387, 0.6227], ["O", 0.7466, 0.8235, 0.7614], ["Nb", 0.0396, 0.6757, 0.7476], ["Nb", 0.0051, 0.866, 0.6414], ["N", 0.743, 0.0058, 0.7127], ["O", 0.7538, 0.906, 0.8723], ["O", 0.1617, 0.3149, 0.7177], ["O", 0.3769, 0.3879, 0.6677], ["N", 0.1651, 0.8734, 0.6213], ["Nb", 0.1704, 0.2292, 0.8966], ["Nb", 0.4262, 0.2412, 0.82], ["Nb", 0.8286, 0.7899, 0.8749], ["O", 0.0015, 0.4704, 0.9605], ["O", 0.5869, 0.9513, 0.769], ["O", 0.9182, 0.2786, 0.7346], ["O", 0.4609, 0.4571, 0.619], ["N", 0.1924, 0.8386, 0.7192], ["N", 0.3412, 0.6545, 0.6204], ["Nb", 0.0596, 0.8875, 0.7021], ["O", 0.9732, 0.9906, 0.9652], ["O", 0.0039, 0.1419, 0.9203], ["O", 0.1231, 0.3886, 0.9059], ["Sr", 0.8722, 0.5457, 0.9281], ["Sr", 0.155, 0.8347, 0.8222], ["Sr", 0.3476, 0.9392, 0.9248], ["N", 0.9531, 0.0054, 0.6716], ["N", 0.9602, 0.2528, 0.6768], ["O", 0.3024, 0.4021, 0.8703], ["O", 0.1924, 0.724, 0.775]]}, "definitions": "The barrier for holes is the channel's valence edge less the insulator's, and that for electrons is the insulator's conduction edge less the channel's. By our own rule, the glass's valence edge passes over one filled level for every 20 anions, which in oxides usually puts it 0.2 to 0.7 eV under the highest, and with nitrogen can put it further. Its conduction edge passes over up to as many empty levels that are spread over fewer than ten atoms.", "run_times": ["r²SCAN and HSE06 on the channel's crystal (4 atoms): 11 s on 16 vCPUs (Intel Xeon).", "melt, quench and vibrations of the glass with PET-MAD, 6 runs (105 atoms): 2,121 to 2,283 s each on 4 vCPUs (AMD EPYC).", "r²SCAN relaxation of the glass in the DFT code, 6 runs (105 atoms): 254 to 890 s each on 16 vCPUs (AMD EPYC).", "levels of the glass in the DFT code, once with HSE06 and twice with dielectric-dependent PBE0, 6 runs (105 atoms): 265 to 1,353 s each on 16 vCPUs (AMD EPYC, Intel Xeon).", "melt and quench of the insulator on the channel with PET-MAD, 10 runs (281 atoms): 829 to 3,522 s each on 16 vCPUs (AMD EPYC, Intel Xeon).", "r²SCAN relaxation of the stack in the DFT code, 10 runs (371 atoms): 486 to 1,485 s each on 16 vCPUs (AMD EPYC, Intel Xeon)."]}